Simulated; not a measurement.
{"formula": "Cu2InAlSe4", "space_group": "I-42m", "property": "effective masses", "method": {"name": "r²SCAN without spin–orbit coupling or phonons, as the bare bands' conductivity masses, averaged over each edge's carriers at 300 K", "program": "The DFT code and BoltzTraP2 26.3.1"}, "notes": ["A carrier's mass is the harmonic mean over directions.", "The distance to the next band is the least at one k-point, among the states within 0.1 eV of the edge.", "A density-of-states mass gives the effective density of states at 300 K, and can lie under the conductivity mass where a band isn't parabolic.", "Spin–orbit coupling on its heavy atoms can change the masses markedly.", "Spin–orbit coupling splits a degenerate valence top, and can make the holes' density-of-states mass lighter.", "The remaining notes are on the crystal's structure and ground state.", "r²SCAN puts Cu's and Ag's filled d levels too high, so such a compound's gap is typically 0.6 to 1.1 eV too narrow, and can close."], "caution": "Some of these results are doubtful; see the notes after them.", "structure": {"cell": {"a": 5.694, "c": 11.354}, "sites": [["Cu", "4d", 0, 0.5, 0.25], ["In", "2a", 0, 0, 0], ["Al", "2b", 0, 0, 0.5], ["Se", "8i", 0.2341, 0.2341, 0.3673]], "relaxed_in": "r²SCAN", "starting_structure": "a calculated one from the Alexandria database"}, "values": {"electron_mass_mₑ": 0.11, "electron_masses_by_direction_mₑ": {"in the ab plane": 0.11, "along c": 0.12}, "electron_density_of_states_mass_mₑ": 0.1, "effective_density_of_conduction_states_at_300_K_per_cm3": 7.9e+17, "conduction_bottom_at": "Γ", "distance_to_the_next_conduction_band_eV": 1.47, "hole_mass_mₑ": 0.77, "hole_masses_by_direction_mₑ": {"in the ab plane": 0.7, "along c": 0.96}, "hole_density_of_states_mass_mₑ": 1.6, "effective_density_of_valence_states_at_300_K_per_cm3": 5.2e+19, "valence_top_at": "Γ", "distance_to_the_next_valence_band_eV": 0.0}, "ground_state": {"method": "r²SCAN", "program": "dft", "energy_above_hull_meV_per_atom": 5, "magnetic_order": "none"}, "notes_on_the_results": {"notes": ["Two bands meet at the valence top.", "The gap of these bands, 0.43 eV, is well under HSE06's with spin–orbit coupling, 1.15, so a light band's mass is probably too light."], "on_the_method": {"known_error": "These bands' gap is far from HSE06's, which our tests don't cover, and a light band's mass can then be off by a factor of two or more."}}, "run_times": {"this_property": ["r²SCAN single point with band energies (8 atoms, 147 k-points, bands at 38 k-points): 15 s on 4 vCPUs (AMD EPYC).", "r²SCAN single point with band energies, 5 runs (8 atoms, 147 k-points): from 12 s (bands at 222 k-points) to 17 s (bands at 320 k-points) on 16 vCPUs (AMD EPYC), summing to 72 s.", "BoltzTraP2, band interpolation and Boltzmann transport (8 atoms, 4 bands, 668 irreducible k-points): 19 s on 4 vCPUs (AMD EPYC).", "Together these used 21 vCPU-minutes."]}}